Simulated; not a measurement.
{"formula": "V6Ni7", "space_group": "R-3m", "property": "relaxed structure and formation energy", "method": {"name": "r²SCAN", "program": "dft", "known_error": "On magnetic metals in our tests, it missed measured formation enthalpies by 0.08 eV per atom and volumes by 2% on average. Its competing phases and elements may have used any of our builds. Put on one zero, their energies agreed within 0.13 meV per atom in nine of ten, but about one magnetic run in fifty ended in another state."}, "notes": ["A learned potential took the relaxation's first steps, and DFT finished it. No distortion of lower symmetry was looked for, except any that an order of spins or orbitals brings, so the crystal may be unstable against one.", "The hull is built from a list of measured and predicted phases of these elements, in the same method. Most of those were relaxed by a learned potential and then loosely by DFT, which in a few left the potential's cell as it was.", "In our tests the cohesive energies of 22 transition metals missed by 0.4 eV per atom on average, and a compound carries its elements' errors in proportion.", "The states at the Fermi level are averaged over about 0.1 eV.", "A label such as V1 counts that element's sites, in the structure's order.", "The formation energy is relative to bcc V and ferromagnetic fcc Ni.", "Our list of phases has no other structure of this formula, so none was compared.", "r²SCAN can give a metal moments that are too large, or that the real one lacks, and can choose the wrong order.", "r²SCAN's large moments on V made several metals' volumes over 5% too large in our tests."], "structure": {"cell": {"a": 4.643, "c": 24.656}, "sites": [["V", "6c", 0, 0, 0.1658], ["V", "6c", 0, 0, 0.3502], ["V", "6c", 0, 0, 0.4549], ["Ni", "3a", 0, 0, 0], ["Ni", "18h", 0.1661, 0.8339, 0.7455]], "relaxed_in": "r²SCAN", "before_relaxation": {"source": "a calculated one from the Open Quantum Materials Database", "space_group": "R-3m", "cell": {"a": 4.662, "c": 24.611}, "sites": [["V", "6c", 0, 0, 0.1667], ["V", "6c", 0, 0, 0.3501], ["V", "6c", 0, 0, 0.4563], ["Ni", "3a", 0, 0, 0], ["Ni", "18h", 0.1659, 0.8341, 0.7455]]}}, "values": {"formation_energy_eV_per_atom": -0.165, "energy_above_hull_meV_per_atom": 45, "cohesive_energy_eV_per_atom": 4.83, "band_gap_eV": 0.0, "states_at_fermi_level_per_eV_per_atom": 0.96, "unenhanced_sommerfeld_coefficient_mJ_per_K2_per_mol_of_atoms": 2.27, "density_g_per_cm3": 7.76, "volume_Å3_per_atom": 11.8, "magnetic_order": "ferrimagnetic", "kind_of_order_is_decided_in_this_method": true, "net_moment_μB_per_formula_unit": 3.67, "dimensions_of_bonding": 3, "is_polar": false, "nearest_neighbours_Å": {"V–V": 2.22, "Ni–Ni": 2.31, "V–Ni": 2.53}, "neighbours": {"V1": "6 Ni (3 at 2.53 and 3 at 2.56 Å) and 9 V (3 at 2.68, 3 at 2.89 and 3 at 2.91 Å)", "V2": "4 V (1 at 2.58 and 3 at 2.81 Å) and 12 Ni (6 at 2.71 and 6 at 2.78 Å)", "V3": "8 V (1 at 2.22, 1 at 2.58 and 6 at 2.89 to 2.91 Å) and 6 Ni at 2.55 Å", "Ni1": "6 Ni at 2.36 Å and 6 V at 2.71 Å [icosahedron]", "Ni2": "5 Ni (2 at 2.31, 2 at 2.33 and 1 at 2.36 Å) and 7 V at 2.53 to 2.78 Å [icosahedron]"}, "lowest_mixture_of_other_formulas": [{"formula": "VNi2", "space_group": "Immm", "share_of_atoms": 0.519, "formation_energy_eV_per_atom": -0.226, "structure_is_from": "the Materials Project"}, {"formula": "V3Ni2", "space_group": "P2/m", "share_of_atoms": 0.481, "formation_energy_eV_per_atom": -0.192, "structure_is_from": "the Materials Project"}], "energy_above_that_mixture_meV_per_atom": 45}, "notes_on_the_results": {"notes": ["The relaxed crystal is itself among the listed phases, one built by analogy with a form of Nb₆Ni₇."]}, "run_times": {"relaxation_and_ground_state": ["The learned potential PET-OMat, first guess at the structure, which DFT may not use (13 atoms): 13 s on 4 vCPUs (Intel Xeon).", "r²SCAN single point (13 atoms, 64 k-points, spin-polarised): 70 s on 4 vCPUs (Intel Xeon Platinum 8375C).", "r²SCAN relaxation (13 atoms, 256 k-points, spin-polarised, 6 steps): 2.1 min on 4 vCPUs (Intel Xeon).", "r²SCAN relaxation, 2 runs (spin-polarised, 5 steps): 19 s (26 atoms, 128 k-points) and 3.2 min (52 atoms, 64 k-points) on 16 vCPUs (Intel Xeon).", "r²SCAN single point, 16 runs: from 15 s (13 atoms, 338 k-points, light settings) to 5.3 min (52 atoms, 100 k-points, spin-polarised, light settings) on 4 vCPUs, summing to 28 min.", "r²SCAN single point (13 atoms, 578 k-points, spin-polarised): 25 s on 16 vCPUs (Intel Xeon).", "r²SCAN single point with band energies (13 atoms, 784 k-points, bands at 154 k-points, spin-polarised): 2.5 min on 4 vCPUs (Intel Xeon Platinum 8488C).", "Together these used 3.4 vCPU-hours."]}}